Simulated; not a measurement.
{"material": "amorphous Mg₁O₀.₇₃N₀.₁₈ on monolayer WSe₂", "family": "amorphous insulators on monolayer channels", "design": {"channel": "WSe2", "host": "Mg", "guest": null, "share": 0.3, "nitrogen": 0.2}, "what": "one periodic stack of amorphous Mg₁O₀.₇₃N₀.₁₈ and monolayer WSe₂, with two interfaces", "formula": "Mg84W12H8N16O64Se24", "method": "A stack is periodic, with one perfect trigonal prismatic sheet of 12 formula units between the two faces of a film of the insulator. The film was melted and quenched alone by the learned potential PET-MAD, with every mass set to 25 u, and four hydrogens on each face, which extra anions balance (two H₂O in an oxide). Restraints kept it within 21 Å, the anions apart, and each hydrogen on an anion near its face. That potential, with D3's dispersion, laid the sheet on the film and set the stack's height. Then r²SCAN+rVV10 relaxed its atoms for up to about eight steps at Γ, and r²SCAN at one other k-point lined up the sheet and the film's middle by the potentials at their atoms. The insulator's edges are medians over 6 cells of the glass alone, which PET-MAD quenched and r²SCAN relaxed. They are from PBE0 with 1/ε∞ of exact exchange, in one snapshot of PET-MAD's zero-point and 300 K vibrations. The sheet is cut from the 2H crystal, as r²SCAN+rVV10 relaxes that. Its edges are the free sheet's in HSE06, each moved as spin–orbit coupling moves r²SCAN's. The code is our DFT code, but for the crystal, the spin–orbit shifts and the glass's ε∞, which are VASP's.", "check_against_measurements": {"summary": "This method failed its check, against 20 barriers for holes by photoemission on MoS₂ and WS₂ of one or more layers. A change of insulator was 1.31 eV off (root mean square), where 0.5 was allowed and predicting no change gives 1.28. The values were 1.0 eV off, and the worst, one each of TiO₂ and ZnO, 2.5 eV. Three changes of channel on silica were 0.95 eV off, against 0.57. Six conduction edges by internal photoemission were from 0.4 eV too low to 1.4 eV too high. These figures are from before hydrogen was tethered to the anions in the melt. The channel's gap, which the barrier for electrons subtracts, is unchecked, as are the density, the permittivity and the bonds.", "properties": {}}, "caveats": ["The barriers rest on the dipoles of the film's faces, which the potential and the assumed amount of hydrogen set, and the standard errors leave that out. The potential feels no long-range field, and nothing keeps a film unpolarised. So a stack's barriers are for the film's middle, between faces whose own can differ by 2 eV. An insulator that is grown on a sheet may meet it quite differently, and its screening of the sheet's gap isn't included.", "A stack has a gap if r²SCAN gives it over 0.3 eV at its one k-point. The others are averaged in, and the mean is unsound if they are the majority.", "By our own rule, a cell is partly crystallised if its cations' strongest Bragg peak is over half a perfect crystal's. Glassy ones have 0.15 to 0.4 of it, and some lie between.", "The hybrid's gaps of these glasses can miss those of real films by about 2 eV either way. Silica's is 9.9 eV against a measured 8.9 (Afanas'ev and Stesmans, 2000).", "The quick quench leaves defects in some films, such as molecules of water, or silicon with under four anions."], "this_stack": {"electron_barrier_ev": 2.045, "hole_barrier_ev": 0.012, "r2scan_gap_at_one_k_point_ev": 0.609}, "mean_of_all_stacks": {"electron_barrier_ev": 1.751, "hole_barrier_ev": 0.305, "percent_with_a_gap": 93.75}, "partly_crystallised": false, "strongest_bragg_peak_of_the_cations": 0.145, "closest_pair_across_without_hydrogen": {"atoms": "Se–Mg", "angstrom": 2.76}, "hydrogens_on_no_anion": 0, "quench_ps": 15.0, "structure_from_learned_potential": {"lattice_angstrom": [[11.424, 0.0, 0.0], [-5.712, 9.894, 0.0], [0.0, 0.0, 26.442]], "sites_fractional": [["W", 0.1451, 0.6552, 0.0548], ["Se", 0.8131, 0.3237, 0.9907], ["Se", 0.8108, 0.3221, 0.1156], ["W", 0.3109, 0.9874, 0.0539], ["Se", 0.978, 0.6556, 0.9925], ["Se", 0.9779, 0.6558, 0.1175], ["W", 0.1445, 0.1538, 0.0542], ["Se", 0.8128, 0.8213, 0.991], ["Se", 0.8128, 0.8234, 0.116], ["W", 0.312, 0.4878, 0.0552], ["Se", 0.9801, 0.1566, 0.9905], ["Se", 0.9777, 0.1558, 0.116], ["W", 0.4768, 0.8201, 0.0539], ["Se", 0.1468, 0.4889, 0.9923], ["Se", 0.1448, 0.4884, 0.1177], ["W", 0.4791, 0.3212, 0.0542], ["Se", 0.145, 0.988, 0.9906], ["Se", 0.1455, 0.9881, 0.1174], ["W", 0.6455, 0.6548, 0.0541], ["Se", 0.3117, 0.3207, 0.9924], ["Se", 0.3117, 0.3202, 0.1175], ["W", 0.8136, 0.9894, 0.0531], ["Se", 0.4774, 0.6529, 0.9918], ["Se", 0.4791, 0.6557, 0.1174], ["W", 0.6442, 0.1553, 0.0533], ["Se", 0.3109, 0.8207, 0.9911], ["Se", 0.3125, 0.8218, 0.1173], ["W", 0.8109, 0.4895, 0.0544], ["Se", 0.4775, 0.1545, 0.9907], ["Se", 0.4778, 0.1533, 0.1163], ["W", 0.9795, 0.8229, 0.0542], ["Se", 0.6449, 0.4879, 0.9909], ["Se", 0.6446, 0.4886, 0.1174], ["W", 0.9794, 0.3226, 0.054], ["Se", 0.6445, 0.9873, 0.9914], ["Se", 0.6449, 0.9872, 0.1152], ["Mg", 0.7636, 0.7447, 0.8447], ["N", 0.3847, 0.5002, 0.7142], ["Mg", 0.8827, 0.5234, 0.8904], ["O", 0.6283, 0.7738, 0.714], ["Mg", 0.1342, 0.7017, 0.4065], ["Mg", 0.7437, 0.2969, 0.218], ["Mg", 0.3095, 0.2427, 0.3483], ["Mg", 0.8435, 0.5278, 0.4746], ["Mg", 0.1261, 0.9881, 0.2607], ["O", 0.4367, 0.4856, 0.2507], ["O", 0.7721, 0.1634, 0.5024], ["Mg", 0.0587, 0.834, 0.6102], ["O", 0.0563, 0.817, 0.3942], ["Mg", 0.6604, 0.1891, 0.827], ["O", 0.0211, 0.56, 0.4517], ["Mg", 0.9286, 0.363, 0.7931], ["Mg", 0.7301, 0.279, 0.5449], ["Mg", 0.8566, 0.0849, 0.5409], ["O", 0.3767, 0.695, 0.8257], ["O", 0.0209, 0.6773, 0.7662], ["O", 0.2585, 0.8909, 0.8202], ["Mg", 0.4173, 0.1651, 0.4525], ["N", 0.6073, 0.9919, 0.4189], ["Mg", 0.4583, 0.5025, 0.5826], ["Mg", 0.5301, 0.6425, 0.6623], ["Mg", 0.3713, 0.6313, 0.3668], ["O", 0.5508, 0.2105, 0.237], ["O", 0.3241, 0.3106, 0.5696], ["O", 0.7966, 0.876, 0.3843], ["Mg", 0.7084, 0.408, 0.6924], ["O", 0.8271, 0.9082, 0.7981], ["O", 0.3103, 0.73, 0.7118], ["O", 0.7424, 0.94, 0.5906], ["Mg", 0.6374, 0.9261, 0.3448], ["O", 0.0366, 0.593, 0.3433], ["Mg", 0.4221, 0.8848, 0.831], ["O", 0.5311, 0.9968, 0.6698], ["Mg", 0.9447, 0.0022, 0.3417], ["Mg", 0.447, 0.7825, 0.4561], ["O", 0.0134, 0.0703, 0.2286], ["O", 0.8723, 0.7491, 0.5759], ["O", 0.7873, 0.6606, 0.4599], ["O", 0.8394, 0.157, 0.8098], ["Mg", 0.0597, 0.5179, 0.2799], ["O", 0.1222, 0.5042, 0.5471], ["O", 0.957, 0.8652, 0.3026], ["Mg", 0.7301, 0.4716, 0.3013], ["Mg", 0.3279, 0.4143, 0.4341], ["Mg", 0.0635, 0.4253, 0.476], ["Mg", 0.7453, 0.9341, 0.4443], ["Mg", 0.207, 0.8009, 0.7511], ["O", 0.5236, 0.2576, 0.6805], ["Mg", 0.8375, 0.8071, 0.5108], ["O", 0.3045, 0.4558, 0.8829], ["O", 0.5092, 0.8584, 0.2295], ["Mg", 0.2951, 0.0726, 0.7995], ["N", 0.4092, 0.6438, 0.6039], ["N", 0.7092, 0.7506, 0.232], ["Mg", 0.4491, 0.3145, 0.2506], ["O", 0.7564, 0.1325, 0.2218], ["Mg", 0.8254, 0.8855, 0.7225], ["Mg", 0.2571, 0.4359, 0.2776], ["Mg", 0.5597, 0.8086, 0.5591], ["O", 0.1686, 0.3165, 0.4818], ["Mg", 0.5943, 0.6166, 0.4727], ["Mg", 0.0339, 0.1944, 0.6467], ["O", 0.2873, 0.9825, 0.7211], ["O", 0.8932, 0.6904, 0.8582], ["N", 0.8682, 0.4751, 0.2505], ["Mg", 0.4302, 0.9573, 0.3827], ["O", 0.3376, 0.0315, 0.6093], ["N", 0.1375, 0.4165, 0.7913], ["O", 0.1627, 0.737, 0.6081], ["Mg", 0.166, 0.001, 0.4139], ["N", 0.085, 0.6064, 0.8863], ["Mg", 0.0497, 0.766, 0.3196], ["Mg", 0.4796, 0.3324, 0.5227], ["Mg", 0.0244, 0.1725, 0.4398], ["Mg", 0.2392, 0.3283, 0.8234], ["Mg", 0.9764, 0.0957, 0.8018], ["O", 0.5792, 0.9901, 0.7741], ["Mg", 0.1412, 0.033, 0.7137], ["O", 0.0225, 0.1985, 0.5748], ["O", 0.7251, 0.6062, 0.3469], ["Mg", 0.5125, 0.8553, 0.7187], ["O", 0.4349, 0.6093, 0.4395], ["Mg", 0.7121, 0.0482, 0.6387], ["Mg", 0.1776, 0.3665, 0.5557], ["N", 0.421, 0.8597, 0.5235], ["O", 0.7994, 0.3043, 0.7275], ["Mg", 0.9196, 0.6741, 0.7018], ["O", 0.9307, 0.0125, 0.4858], ["Mg", 0.0973, 0.3171, 0.3564], ["O", 0.737, 0.5609, 0.7345], ["Mg", 0.9013, 0.3575, 0.664], ["O", 0.4646, 0.3569, 0.446], ["O", 0.6481, 0.8105, 0.8796], ["O", 0.7404, 0.2239, 0.6157], ["Mg", 0.4828, 0.6249, 0.8613], ["O", 0.2355, 0.053, 0.4848], ["Mg", 0.3211, 0.8851, 0.6537], ["O", 0.3563, 0.0841, 0.3851], ["Mg", 0.8377, 0.572, 0.7958], ["O", 0.1924, 0.8572, 0.2701], ["Mg", 0.575, 0.0375, 0.4955], ["Mg", 0.7651, 0.1236, 0.7403], ["N", 0.5237, 0.1793, 0.5222], ["Mg", 0.1945, 0.5401, 0.8542], ["Mg", 0.8576, 0.7434, 0.3958], ["O", 0.6578, 0.8026, 0.4979], ["O", 0.7517, 0.3759, 0.4199], ["O", 0.5439, 0.7194, 0.3246], ["Mg", 0.9338, 0.4474, 0.3905], ["Mg", 0.7104, 0.9338, 0.2275], ["N", 0.3036, 0.4241, 0.3549], ["O", 0.208, 0.2065, 0.6739], ["O", 0.7969, 0.9972, 0.2977], ["O", 0.8829, 0.5214, 0.6502], ["Mg", 0.5117, 0.5192, 0.3247], ["Mg", 0.0796, 0.7493, 0.8413], ["Mg", 0.473, 0.6791, 0.2518], ["Mg", 0.7011, 0.9642, 0.8284], ["Mg", 0.7489, 0.7753, 0.3106], ["O", 0.2732, 0.6183, 0.2746], ["Mg", 0.4258, 0.3602, 0.6787], ["N", 0.7779, 0.3929, 0.8343], ["Mg", 0.9195, 0.1661, 0.2583], ["O", 0.1088, 0.1304, 0.3806], ["O", 0.0883, 0.383, 0.6677], ["Mg", 0.262, 0.5627, 0.6605], ["Mg", 0.2794, 0.6903, 0.5611], ["Mg", 0.5833, 0.5919, 0.7526], ["O", 0.5888, 0.523, 0.5344], ["O", 0.081, 0.0029, 0.5848], ["O", 0.5819, 0.5107, 0.6376], ["O", 0.4888, 0.9865, 0.3121], ["Mg", 0.9973, 0.5568, 0.5842], ["N", 0.5323, 0.3464, 0.3253], ["Mg", 0.5343, 0.1505, 0.6223], ["Mg", 0.762, 0.2021, 0.4283], ["O", 0.3241, 0.7633, 0.3971], ["O", 0.8273, 0.4745, 0.5448], ["N", 0.9621, 0.2921, 0.4093], ["Mg", 0.3411, 0.9931, 0.5368], ["O", 0.5812, 0.0208, 0.8708], ["Mg", 0.3074, 0.5897, 0.7622], ["Mg", 0.4891, 0.1107, 0.7286], ["N", 0.1698, 0.1508, 0.786], ["O", 0.8571, 0.074, 0.6891], ["Mg", 0.6133, 0.4104, 0.395], ["Mg", 0.1876, 0.3343, 0.7258], ["Mg", 0.8873, 0.9034, 0.6157], ["N", 0.97, 0.8674, 0.6812], ["N", 0.5911, 0.5585, 0.8266], ["O", 0.0574, 0.3374, 0.2853], ["Mg", 0.5911, 0.3825, 0.8231], ["O", 0.4935, 0.191, 0.799], ["Mg", 0.2523, 0.1422, 0.6115], ["Mg", 0.4458, 0.1386, 0.31], ["Mg", 0.3349, 0.8148, 0.2713], ["Mg", 0.1165, 0.1075, 0.5235], ["O", 0.2865, 0.1584, 0.2808], ["Mg", 0.7353, 0.5583, 0.585], ["Mg", 0.5631, 0.0465, 0.2426], ["H", 0.8882, 0.5514, 0.2255], ["H", 0.0625, 0.1216, 0.1994], ["H", 0.6576, 0.6644, 0.2114], ["H", 0.8077, 0.7812, 0.2239], ["H", 0.6581, 0.841, 0.9141], ["H", 0.3006, 0.4208, 0.9165], ["H", 0.1364, 0.6547, 0.9181], ["H", 0.5867, 0.024, 0.9071]]}, "structure_after_r2scan": {"lattice_angstrom": [[11.424, 0.0, 0.0], [-5.712, 9.894, 0.0], [0.0, 0.0, 26.442]], "sites_fractional": [["W", 0.1416, 0.6483, 0.0553], ["Se", 0.8093, 0.3174, 0.9916], ["Se", 0.8079, 0.3164, 0.1165], ["W", 0.3086, 0.9825, 0.0547], ["Se", 0.9752, 0.65, 0.9926], ["Se", 0.9755, 0.65, 0.1187], ["W", 0.1408, 0.1481, 0.0553], ["Se", 0.8096, 0.8155, 0.9916], ["Se", 0.8111, 0.8183, 0.1172], ["W", 0.3082, 0.4823, 0.0562], ["Se", 0.9767, 0.1505, 0.991], ["Se", 0.9743, 0.15, 0.1178], ["W", 0.474, 0.8144, 0.0551], ["Se", 0.1434, 0.4828, 0.9921], ["Se", 0.1412, 0.4823, 0.1193], ["W", 0.4765, 0.3153, 0.0555], ["Se", 0.142, 0.9828, 0.9915], ["Se", 0.1427, 0.9824, 0.1186], ["W", 0.6423, 0.6495, 0.0553], ["Se", 0.3089, 0.315, 0.9934], ["Se", 0.3084, 0.3144, 0.119], ["W", 0.8102, 0.9839, 0.0542], ["Se", 0.4742, 0.6474, 0.9924], ["Se", 0.4757, 0.6501, 0.119], ["W", 0.6403, 0.1489, 0.0544], ["Se", 0.3083, 0.8154, 0.9919], ["Se", 0.3086, 0.8158, 0.1186], ["W", 0.808, 0.4844, 0.0551], ["Se", 0.4745, 0.1495, 0.9911], ["Se", 0.4744, 0.1471, 0.1182], ["W", 0.9764, 0.8168, 0.055], ["Se", 0.6411, 0.4828, 0.9917], ["Se", 0.642, 0.4831, 0.1191], ["W", 0.9769, 0.3169, 0.0546], ["Se", 0.6412, 0.9815, 0.9922], ["Se", 0.6415, 0.9817, 0.117], ["Mg", 0.7658, 0.7446, 0.8458], ["N", 0.3859, 0.5004, 0.7163], ["Mg", 0.8855, 0.5245, 0.8906], ["O", 0.6297, 0.7742, 0.7148], ["Mg", 0.1327, 0.7035, 0.4048], ["Mg", 0.7441, 0.2993, 0.218], ["Mg", 0.307, 0.2436, 0.3475], ["Mg", 0.843, 0.5294, 0.4745], ["Mg", 0.1266, 0.9894, 0.2599], ["O", 0.436, 0.4872, 0.2486], ["O", 0.7724, 0.1634, 0.502], ["Mg", 0.0619, 0.837, 0.6107], ["O", 0.0545, 0.819, 0.3916], ["Mg", 0.6636, 0.1884, 0.827], ["O", 0.0207, 0.5622, 0.4507], ["Mg", 0.9309, 0.3632, 0.7928], ["Mg", 0.7295, 0.2789, 0.5447], ["Mg", 0.8578, 0.0864, 0.5411], ["O", 0.3776, 0.6958, 0.827], ["O", 0.0215, 0.676, 0.7675], ["O", 0.2591, 0.8905, 0.8213], ["Mg", 0.4156, 0.1637, 0.4522], ["N", 0.6072, 0.9911, 0.4184], ["Mg", 0.4586, 0.5018, 0.5829], ["Mg", 0.5307, 0.6411, 0.6631], ["Mg", 0.3739, 0.6335, 0.3669], ["O", 0.5503, 0.2137, 0.2329], ["O", 0.3224, 0.3099, 0.5682], ["O", 0.7958, 0.8802, 0.3832], ["Mg", 0.7079, 0.409, 0.6925], ["O", 0.8289, 0.9074, 0.7992], ["O", 0.3115, 0.7316, 0.7126], ["O", 0.7443, 0.9407, 0.5909], ["Mg", 0.6468, 0.9242, 0.3476], ["O", 0.0321, 0.592, 0.3418], ["Mg", 0.4242, 0.8867, 0.8303], ["O", 0.5324, 0.9974, 0.6701], ["Mg", 0.946, 0.0043, 0.3402], ["Mg", 0.4467, 0.7844, 0.4556], ["O", 0.0287, 0.0852, 0.2276], ["O", 0.8748, 0.7489, 0.5762], ["O", 0.789, 0.6636, 0.4595], ["O", 0.8392, 0.1559, 0.8098], ["Mg", 0.059, 0.5198, 0.2783], ["O", 0.1226, 0.5067, 0.5468], ["O", 0.9564, 0.8685, 0.2998], ["Mg", 0.7343, 0.4757, 0.3013], ["Mg", 0.3289, 0.4173, 0.4335], ["Mg", 0.061, 0.4268, 0.4762], ["Mg", 0.7476, 0.9368, 0.4453], ["Mg", 0.2066, 0.8016, 0.7513], ["O", 0.5237, 0.2573, 0.6815], ["Mg", 0.8397, 0.8086, 0.5114], ["O", 0.3066, 0.4568, 0.8833], ["O", 0.5045, 0.859, 0.2261], ["Mg", 0.2962, 0.0721, 0.7998], ["N", 0.4102, 0.6441, 0.6045], ["N", 0.708, 0.7533, 0.2289], ["Mg", 0.451, 0.3173, 0.2501], ["O", 0.7547, 0.1327, 0.2195], ["Mg", 0.827, 0.886, 0.7231], ["Mg", 0.2572, 0.4389, 0.2771], ["Mg", 0.5607, 0.809, 0.5594], ["O", 0.1693, 0.3214, 0.4806], ["Mg", 0.5964, 0.6194, 0.473], ["Mg", 0.0359, 0.1957, 0.646], ["O", 0.2884, 0.9836, 0.7224], ["O", 0.8958, 0.6908, 0.8602], ["N", 0.8684, 0.4792, 0.2481], ["Mg", 0.4324, 0.9582, 0.3811], ["O", 0.338, 0.0317, 0.6096], ["N", 0.1381, 0.4178, 0.7922], ["O", 0.1641, 0.7375, 0.6093], ["Mg", 0.1656, 0.0016, 0.413], ["N", 0.0882, 0.6073, 0.8901], ["Mg", 0.0435, 0.764, 0.3173], ["Mg", 0.4791, 0.3327, 0.5218], ["Mg", 0.026, 0.175, 0.4393], ["Mg", 0.2433, 0.331, 0.8223], ["Mg", 0.9782, 0.0957, 0.8034], ["O", 0.5794, 0.9895, 0.7744], ["Mg", 0.1422, 0.0345, 0.714], ["O", 0.0234, 0.2021, 0.5741], ["O", 0.7285, 0.6121, 0.3445], ["Mg", 0.5137, 0.8555, 0.7185], ["O", 0.4392, 0.613, 0.4381], ["Mg", 0.7134, 0.049, 0.6386], ["Mg", 0.1781, 0.369, 0.5547], ["N", 0.4213, 0.8603, 0.5233], ["O", 0.7999, 0.3048, 0.7283], ["Mg", 0.9203, 0.6737, 0.7019], ["O", 0.9324, 0.0148, 0.4856], ["Mg", 0.0963, 0.3187, 0.3552], ["O", 0.7381, 0.5614, 0.7352], ["Mg", 0.9009, 0.3574, 0.664], ["O", 0.4618, 0.3553, 0.4449], ["O", 0.6489, 0.8099, 0.8806], ["O", 0.7404, 0.2243, 0.6159], ["Mg", 0.4839, 0.6249, 0.8614], ["O", 0.2335, 0.0519, 0.4839], ["Mg", 0.3223, 0.8861, 0.654], ["O", 0.3566, 0.0852, 0.384], ["Mg", 0.8374, 0.5721, 0.7964], ["O", 0.1837, 0.8513, 0.2663], ["Mg", 0.5748, 0.0382, 0.4952], ["Mg", 0.7663, 0.1241, 0.7403], ["N", 0.5235, 0.1799, 0.521], ["Mg", 0.1955, 0.5399, 0.8552], ["Mg", 0.8556, 0.7454, 0.3953], ["O", 0.6604, 0.8042, 0.4984], ["O", 0.7507, 0.3769, 0.4198], ["O", 0.5446, 0.7216, 0.3225], ["Mg", 0.9325, 0.4479, 0.3902], ["Mg", 0.7034, 0.9327, 0.2281], ["N", 0.304, 0.4264, 0.3536], ["O", 0.2098, 0.2084, 0.6742], ["O", 0.7967, 0.9972, 0.2955], ["O", 0.8833, 0.5217, 0.6504], ["Mg", 0.5132, 0.5212, 0.3236], ["Mg", 0.0812, 0.7483, 0.8419], ["Mg", 0.4683, 0.6801, 0.251], ["Mg", 0.7016, 0.9626, 0.8281], ["Mg", 0.7509, 0.7772, 0.3076], ["O", 0.2706, 0.6192, 0.2713], ["Mg", 0.4249, 0.3592, 0.6805], ["N", 0.78, 0.3927, 0.8357], ["Mg", 0.9201, 0.1666, 0.2564], ["O", 0.1091, 0.1319, 0.3795], ["O", 0.0885, 0.3838, 0.668], ["Mg", 0.2611, 0.5651, 0.6606], ["Mg", 0.2806, 0.6916, 0.5615], ["Mg", 0.5842, 0.5921, 0.7538], ["O", 0.5891, 0.5229, 0.5341], ["O", 0.0811, 0.0053, 0.5855], ["O", 0.5808, 0.5082, 0.638], ["O", 0.4808, 0.9869, 0.3091], ["Mg", 0.9978, 0.5584, 0.5842], ["N", 0.535, 0.3488, 0.3238], ["Mg", 0.5347, 0.1514, 0.623], ["Mg", 0.7613, 0.2026, 0.4281], ["O", 0.323, 0.7642, 0.3955], ["O", 0.8281, 0.4745, 0.5445], ["N", 0.9606, 0.2919, 0.408], ["Mg", 0.3421, 0.9946, 0.5368], ["O", 0.5826, 0.0208, 0.8713], ["Mg", 0.3077, 0.5913, 0.7629], ["Mg", 0.4903, 0.1108, 0.729], ["N", 0.171, 0.1508, 0.7865], ["O", 0.8588, 0.0749, 0.6893], ["Mg", 0.6098, 0.4058, 0.3947], ["Mg", 0.1863, 0.3367, 0.7254], ["Mg", 0.8874, 0.9023, 0.6164], ["N", 0.9717, 0.8679, 0.6821], ["N", 0.5942, 0.5586, 0.8279], ["O", 0.0567, 0.3392, 0.2835], ["Mg", 0.5921, 0.3815, 0.8247], ["O", 0.4953, 0.1905, 0.8001], ["Mg", 0.2539, 0.1438, 0.6116], ["Mg", 0.4439, 0.1402, 0.3103], ["Mg", 0.3302, 0.8155, 0.2705], ["Mg", 0.1177, 0.1089, 0.5238], ["O", 0.2875, 0.1596, 0.2796], ["Mg", 0.7357, 0.558, 0.5851], ["Mg", 0.5588, 0.0478, 0.2409], ["H", 0.8891, 0.557, 0.2238], ["H", 0.104, 0.1591, 0.2104], ["H", 0.6533, 0.6634, 0.2106], ["H", 0.806, 0.7815, 0.2209], ["H", 0.6537, 0.8432, 0.9144], ["H", 0.3045, 0.4185, 0.916], ["H", 0.1467, 0.6653, 0.9193], ["H", 0.5872, 0.0238, 0.9076]]}, "definitions": "The barrier for holes is the channel's valence edge less the insulator's, and that for electrons is the insulator's conduction edge less the channel's. By our own rule, the glass's valence edge passes over one filled level for every 20 anions, which in oxides usually puts it 0.2 to 0.7 eV under the highest, and with nitrogen can put it further. Its conduction edge passes over up to as many empty levels that are spread over fewer than ten atoms.", "run_times": ["r²SCAN and HSE06 on the channel in our DFT code, 2 runs (3 to 12 atoms): 24 to 45 s each on 16 vCPUs (AMD EPYC, Intel Xeon).", "melt, quench and vibrations of the glass with PET-MAD, 6 runs (136 atoms): 2,658 to 3,147 s each on 4 vCPUs (AMD EPYC).", "r²SCAN relaxation of the glass in our DFT code, 6 runs (136 atoms): 67 to 724 s each on 16 vCPUs (AMD EPYC, Intel Xeon).", "levels of the glass in our DFT code, once with HSE06 and twice with dielectric-dependent PBE0, 6 runs (136 atoms): 313 to 885 s each on 16 vCPUs (AMD EPYC, Intel Xeon).", "melt and quench of the film with PET-MAD, 16 runs (172 atoms): 2,345 to 2,972 s each on 4 vCPUs (AMD EPYC).", "relaxation of the sheet on the film with PET-MAD and D3, 16 runs (208 atoms): 515 to 872 s each on 4 vCPUs (AMD EPYC).", "r²SCAN+rVV10 relaxation of the stack in our DFT code, 16 runs (208 atoms): 94 to 367 s each on 16 vCPUs (AMD EPYC, Intel Xeon)."]}